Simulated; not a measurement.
{"formula": "Ba9Mg4H", "space_group": "I4/m", "property": "electric field gradients and quadrupole couplings", "method": {"name": "r²SCAN", "program": "dft", "known_error": "In our tests on 74 crystals, none a known magnet or with a U, 83 quadrupole couplings lay typically 10% from the measured ones, but small ones can be far off, and in four salts with nearly degenerate d orbitals Fe's Mössbauer splittings were mostly 1.6 to 3 times too large."}, "notes": ["The gradients are for atoms at rest. Vzz is the tensor's principal value of largest size. A coupling is the size of eQVzz/h, for the isotope's tabulated quadrupole moment Q (Stone, IAEA, INDC(NDS)-0833, 2021). A site's number counts its element's sites in the structure's order.", "Our tests had no ²H."], "caution": "Some of these results are doubtful; see the notes after them.", "structure": {"cell": {"a": 14.434, "c": 6.197}, "sites": [["Ba", "2a", 0, 0, 0], ["Ba", "8h", 0.1075, 0.3709, 0], ["Ba", "8h", 0.3195, 0.5997, 0], ["Mg", "8h", 0.1128, 0.7651, 0], ["H", "2b", 0, 0, 0.5]], "relaxed_in": "r²SCAN", "starting_structure": "a calculated one, made by putting other elements into a structure from the Materials Project or the Crystallography Open Database and relaxing it with the learned potential PET-OMat"}, "values": {"sites": {"Ba1": {"Vzz_1e21_V_per_m2": 7.6, "asymmetry": 0.11, "isotope": "137Ba", "quadrupole_coupling_size_MHz": 43.4, "highest_NQR_line_MHz": 21.7}, "Ba2": {"Vzz_1e21_V_per_m2": -3.04, "asymmetry": 0.19, "isotope": "137Ba", "quadrupole_coupling_size_MHz": 17.4, "highest_NQR_line_MHz": 8.74}, "Ba3": {"Vzz_1e21_V_per_m2": -3.39, "asymmetry": 0.98, "isotope": "137Ba", "quadrupole_coupling_size_MHz": 19.3, "highest_NQR_line_MHz": 11.1}, "Mg": {"Vzz_1e21_V_per_m2": -0.51, "asymmetry": 0.52, "isotope": "25Mg", "quadrupole_coupling_size_MHz": 2.44, "highest_NQR_line_MHz": 0.699}, "H": {"Vzz_1e21_V_per_m2": -0.03}}}, "ground_state": {"method": "r²SCAN", "program": "dft", "energy_above_hull_meV_per_atom": 24, "magnetic_order": "antiferromagnetic"}, "notes_on_the_results": {"notes": ["At Ba1, Ba2, Ba3 and H, a coarser mesh of k-points may change the gradient by up to a quarter, or by 0.04 × 10²¹ V/m² where it is small.", "At H the asymmetry comes out as 0.45, and 2H's coupling and highest NQR line as 0.0023 and 0.002 MHz. Only Vzz is given as a value, and it shows only that the gradient is near zero, since in a metal so small a one may be mostly the k-mesh's noise.", "The gradients are those of the magnetic state, whose order, uneven filling of the orbitals or slight distortion can give a site a gradient or an asymmetry that the structure's symmetry forbids. Where it makes a site's atoms differ, the largest is given. Vzz runs from −0.51 to −0.24 at Mg, from −3.04 to −2.10 at Ba2 and from −3.39 to +2.65 at Ba3. An NQR line leaves out the hyperfine field of that order, which would split it.", "Where the asymmetry is near 1, Vzz's sign and axis say little.", "The remaining notes are on the crystal's structure and ground state.", "Only some starts reach its moments, and DFT often gives such a metal moments that the real one lacks, so this one's may not be real.", "In its magnetic order, a distortion strains the crystal by up to 0.9% and shifts atoms by up to 0.04 Å, which is averaged out in the structure that is given."]}, "run_times": {"this_property": ["r²SCAN single point with electric field gradients, with its SCF unconverged, 2 runs (28 atoms, 96 k-points, spin-polarised): 23 to 42 min each on 16 vCPUs (Intel Xeon).", "r²SCAN single point with electric field gradients (28 atoms, 96 k-points, spin-polarised): 23 min on 32 vCPUs (Intel Xeon).", "r²SCAN single point with electric field gradients (28 atoms, 48 k-points, spin-polarised): 82 min on 16 vCPUs (Intel Xeon).", "Together these used 51 vCPU-hours."]}}